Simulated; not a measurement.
{"formula": "AgInGa2Cl8", "space_group": "P-3", "property": "refractive index and optical absorption", "method": {"name": "r²SCAN+rVV10 by independent particles, moved to HSE06's gap, without excitons, local fields, phonons or spin–orbit coupling", "program": "dft", "known_error": "In our tests on 54 crystals with direct gaps over 1.2 eV, it missed the refractive index measured below the gap by 3% on average, while Abbe numbers were about a quarter too high, and absorption near the edge was often only half the measured."}, "notes": ["The onsets rest on HSE06's gap, which is too narrow in such halides, and leave out excitons, which lower a real edge and so take back part of that error. In our tests on five, that gap lay from 1.5 eV under the measured edge of absorption to 0.3 above it.", "The remaining notes are on the crystal's structure and ground state.", "r²SCAN+rVV10 puts Cu's and Ag's filled d levels too high, so such a compound's gap is typically 1 to 2 eV too narrow, and can close."], "structure": {"cell": {"a": 6.28, "c": 9.135}, "sites": [["Ag", "1a", 0, 0, 0], ["In", "1b", 0, 0, 0.5], ["Ga", "2d", "1/3", "2/3", 0.2561], ["Cl", "2d", "1/3", "2/3", 0.4949], ["Cl", "6g", -0.0016, 0.3388, 0.1834]], "relaxed_in": "r²SCAN+rVV10", "starting_structure": "a calculated one from the Alexandria database"}, "values": {"refractive_index_at_long_wavelengths": 1.84, "electronic_permittivity": 3.38, "refractive_index_at_589_nm": 1.87, "refractive_index_at_589_nm_by_polarisation": {"across c": 1.88, "along c": 1.87}, "birefringence_at_long_wavelengths": 0.005, "birefringence_at_589_nm": 0.006, "abbe_number": 33, "onset_of_direct_absorption_at_1_per_μm_eV": 5.17, "onset_above_band_gap_eV": 0.44, "onset_of_direct_absorption_at_10_per_μm_eV": 5.64, "direct_absorption_at_589_nm_per_μm": 0, "efficiency_of_an_ideal_solar_cell_0.5_μm_thick_by_direct_absorption_percent": 0.0}, "ground_state": {"method": "r²SCAN+rVV10", "program": "dft", "energy_above_hull_meV_per_atom": 17, "magnetic_order": "none"}, "notes_on_the_results": {"notes": ["Every transition is moved up by 1.11 eV, which makes the least direct gap 4.81 eV, as in HSE06. The band gap in HSE06 is 4.73 eV, and without phonons nothing is absorbed between the two.", "The transition across r²SCAN+rVV10's least direct gap, at Γ, is forbidden or nearly so: its Kane energy 2|p|²/m is under 0.01 eV. The first transition at that point whose mean Kane energy is 1 eV or more lies 1.32 eV higher.", "Direct absorption that is under 1 per μm, but can still matter in a thick piece, begins at the least direct gap of 4.81 eV.", "Some polarisation reaches 1 per μm at 5.11 eV, and at 5.24 eV all of them do, a spread of 0.13 eV. By axis, it is first reached at 5.24 eV across c and 5.11 eV along c.", "Up to 12 eV, the mean ε₂, smoothed by 0.1 eV, has peaks of 5.0 at 6.7 eV, 3.7 at 8.0 eV and 4.8 at 9.8 eV."]}, "run_times": {"this_property": ["HSE06 single point with band energies (12 atoms, 18 k-points, bands at 2 k-points): 18 s on 16 vCPUs (Intel Xeon).", "r²SCAN+rVV10 single point with independent-particle optics (12 atoms, 75 k-points, 114 bands, k·p interpolation between the k-points): 65 s on 4 vCPUs (Intel Xeon).", "r²SCAN+rVV10 single point with independent-particle optics (12 atoms, 75 k-points, 1 k-point for the optics, 29 empty bands): 38 s on 4 vCPUs (Intel Xeon).", "Together these used 12 vCPU-minutes."]}}